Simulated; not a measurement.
{"formula": "RbInGa2Br8", "space_group": "P-3", "property": "relaxed structure and formation energy", "method": {"name": "r²SCAN+rVV10", "program": "dft"}, "notes": ["A learned potential took the relaxation's first steps, and DFT finished it. No distortion of lower symmetry was looked for, except any that an order of spins or orbitals brings, so the crystal may be unstable against one.", "The hull is built from a list of measured and predicted phases of these elements, in the same method. Most of those were relaxed by a learned potential and then loosely by DFT, which in a few left the potential's cell as it was.", "A label such as Br1 counts that element's sites, in the structure's order.", "The formation energy is relative to bcc Rb, fcc In, α-Ga and solid Br₂.", "Our list of phases has no other structure of this formula, so none was compared.", "The gap of a halide in r²SCAN+rVV10 is typically 25 to 35% too narrow, by our tests."], "structure": {"cell": {"a": 6.743, "c": 10.759}, "sites": [["Rb", "1a", 0, 0, 0], ["In", "1b", 0, 0, 0.5], ["Ga", "2d", "1/3", "2/3", 0.2194], ["Br", "2d", "1/3", "2/3", 0.0028], ["Br", "6g", -0.0017, 0.3437, 0.2883]], "relaxed_in": "r²SCAN+rVV10", "before_relaxation": {"source": "a calculated one from the Alexandria database", "space_group": "P-3", "cell": {"a": 7.06, "c": 11.096}, "sites": [["Rb", "1a", 0, 0, 0], ["In", "1b", 0, 0, 0.5], ["Ga", "2d", "1/3", "2/3", 0.2236], ["Br", "2d", "1/3", "2/3", 0.0111], ["Br", "6g", 0.0146, 0.3474, 0.2906]]}}, "values": {"formation_energy_eV_per_atom": -1.11, "energy_above_hull_meV_per_atom": 26, "cohesive_energy_eV_per_atom": 2.89, "band_gap_eV": 3.05, "gap_is_direct": true, "least_direct_gap_eV": 3.05, "density_g_per_cm3": 3.84, "volume_Å3_per_atom": 35.31, "magnetic_order": "none", "dimensions_of_bonding": 3, "is_polar": false, "nearest_neighbours_Å": {"Ga–Br": 2.33, "In–Br": 3.25, "Rb–Br": 3.88}, "neighbours": {"Rb": "12 Br (6 at 3.88 and 6 at 3.89 Å) [RbBr₁₂ cuboctahedron]", "In": "6 Br at 3.25 Å [InBr₆ octahedron, angles 76 to 104°]", "Ga": "4 Br (1 at 2.33 and 3 at 2.34 Å) [GaBr₄ tetrahedron]", "Br1": "1 Ga at 2.33 Å and 3 Rb at 3.89 Å", "Br2": "1 Ga at 2.34 Å, 1 In at 3.25 Å (Ga–Br–In 123°) and 1 Rb at 3.88 Å"}, "lowest_mixture_of_other_formulas": [{"formula": "InGaBr4", "space_group": "P2/c", "share_of_atoms": 0.5, "formation_energy_eV_per_atom": -0.9, "structure_is_from": "the Materials Project"}, {"formula": "RbGaBr4", "space_group": "P2_1/c", "share_of_atoms": 0.5, "formation_energy_eV_per_atom": -1.372, "structure_is_by_analogy": true}], "energy_above_that_mixture_meV_per_atom": 26}, "notes_on_the_results": {"notes": ["Through its 6 Br, In shares corners with 6 Ga. Through its 4 Br, Ga shares corners with 3 In. That count leaves out Rb.", "No moments survive from a start with parallel spins.", "The band gap is direct, at A."], "on_the_method": {"known_error": "On compounds with a large volume per atom in our tests, it missed measured formation enthalpies by 0.06 eV per atom and volumes by 1.7% on average. Its competing phases and elements may have used any of our builds. Put on one zero, their energies agreed within 0.13 meV per atom in nine of ten, but about one magnetic run in fifty ended in another state."}}, "run_times": {"relaxation_and_ground_state": ["The learned potential PET-MAD, first guess at the structure, which DFT may not use (12 atoms): 7 s on 4 vCPUs (AMD EPYC).", "r²SCAN+rVV10 single point (12 atoms, 32 k-points, spin-polarised): 16 s on 4 vCPUs (Intel Xeon).", "r²SCAN+rVV10 relaxation, 2 runs (12 atoms): 5 s (32 k-points, 6 steps) and 6 s (150 k-points, 2 steps) on 16 vCPUs.", "r²SCAN+rVV10 single point with band energies (12 atoms, 24 k-points, bands at 30 k-points): 4 s on 16 vCPUs (Intel Xeon).", "r²SCAN+rVV10 single point with band energies (12 atoms, 24 k-points, bands at 5 k-points): 9 s on 4 vCPUs (Intel Xeon).", "Together these used 6.1 vCPU-minutes."]}}